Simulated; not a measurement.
{"series": "Capture at the levels of Zn_Ti in anatase TiO₂", "what_changes": "the charge", "about": "These values are gathered from the members' own records, and the series may have further members that aren't given here. A pair of members is compared in the methods that have both. The methods disagree on it if two put it in opposite orders, each by more than any stated margin, and it's otherwise too close to tell if one is within that margin. Signs are counted likewise. A percentage is null where the mean size is within the margin. Agreement between methods doesn't show that they're right.", "quantities": [{"quantity": "the level above the valence band, in eV", "methods_and_checks": ["DFT, in supercells of 120 to 224 sites, with the screened hybrid HSE06, r²SCAN with 1/ε∞ of exact exchange (DD-r²SCAN), the middle-range hybrid HISS and plain r²SCAN. Each has its own band edges and its own curves, along the line between the two charges' minima. A small v is a vacancy. HSE06's levels passed their lab check, missing 55 measured ones, mostly in Si, Ge and GaN, by 0.13 eV on average (10% of the gap), while HISS's and r²SCAN's failed it. HSE06's differences within a host missed by 0.14 eV, nearly their own mean size, its only three in oxides were about 0.4 eV too shallow, and no gate oxide or silicon nitride was checked."], "members": [{"member": "(+2/+1)", "note": "Its own record has further notes. It's outside the gap in r²SCAN. The search for starts, in HSE06 or r²SCAN, met a state well under its own lowest Zn_Ti(+2), at this charge or another, in which the host had rearranged further or another defect had formed. That state wasn't taken as a start. The search for starts, in HSE06 or r²SCAN, met a state well under its own lowest Zn_Ti(+1), at this charge or another, in which the host had rearranged further or another defect had formed. That state wasn't taken as a start.", "HSE06": 0.6, "DD-r²SCAN": 0.79, "HISS": 1.13, "r²SCAN": -0.03}, {"member": "(+1/0)", "note": "Its own record has further notes. The search for starts, in HSE06 or r²SCAN, met a state well under its own lowest Zn_Ti(+1), at this charge or another, in which the host had rearranged further or another defect had formed. That state wasn't taken as a start. The search for starts, in HSE06 or r²SCAN, met a state well under its own lowest Zn_Ti(0), at this charge or another, in which the host had rearranged further or another defect had formed. That state wasn't taken as a start.", "HSE06": 0.91, "DD-r²SCAN": 1.1, "HISS": 1.5, "r²SCAN": 0.18}, {"member": "(-1/-2)", "note": "-1 is never the stable charge.", "HSE06": 1.03, "DD-r²SCAN": 1.23, "HISS": 1.64}]}, {"quantity": "the mean of the two charges' relaxation energies, in eV", "methods_and_checks": ["DFT, in supercells of 120 to 224 sites, with the screened hybrid HSE06, r²SCAN with 1/ε∞ of exact exchange (DD-r²SCAN), the middle-range hybrid HISS and plain r²SCAN. Each has its own band edges and its own curves, along the line between the two charges' minima. A small v is a vacancy. These missed their lab check: 20 in HSE06, mostly in GaN, were too large by 0.17 eV on average (53% of their mean), as an offset and not a factor, though changes within a host were good to 28%."], "members": [{"member": "(+2/+1)", "note": "Its own record has further notes. DD-r²SCAN's, HISS's and r²SCAN's rest on an extended curve.", "HSE06": 1.12, "DD-r²SCAN": 1.35, "HISS": 1.57}, {"member": "(+1/0)", "note": "Its own record has further notes. HSE06's, DD-r²SCAN's and r²SCAN's rest on an extended curve.", "HSE06": 1.4, "DD-r²SCAN": 1.43, "HISS": 1.66, "r²SCAN": 1.03}, {"member": "(-1/-2)", "note": "-1 is never the stable charge. HSE06's, DD-r²SCAN's and r²SCAN's rest on an extended curve.", "HSE06": 1.43, "DD-r²SCAN": 1.45, "HISS": 1.69, "r²SCAN": 1.08}]}, {"quantity": "the classical barrier to capturing an electron, in eV, where the level is in the gap and the curves give one under 2.5", "methods_and_checks": ["DFT, in supercells of 120 to 224 sites, with the screened hybrid HSE06, r²SCAN with 1/ε∞ of exact exchange (DD-r²SCAN), the middle-range hybrid HISS and plain r²SCAN. Each has its own band edges and its own curves, along the line between the two charges' minima. A small v is a vacancy. These missed their lab check: half of 16 in HSE06 were 0.12 to 2.3 eV where the measured activation energy is under 0.09, so a high one doesn't show that the real capture is slow."], "members": [{"member": "(+2/+1)", "note": "Its own record has further notes. HSE06's and DD-r²SCAN's rest on an extended curve."}, {"member": "(+1/0)", "note": "Its own record has further notes."}, {"member": "(-1/-2)", "note": "-1 is never the stable charge."}]}, {"quantity": "the classical barrier to capturing a hole, in eV, where the level is in the gap and the curves give one under 2.5", "methods_and_checks": ["DFT, in supercells of 120 to 224 sites, with the screened hybrid HSE06, r²SCAN with 1/ε∞ of exact exchange (DD-r²SCAN), the middle-range hybrid HISS and plain r²SCAN. Each has its own band edges and its own curves, along the line between the two charges' minima. A small v is a vacancy. These missed their lab check: half of 16 in HSE06 were 0.12 to 2.3 eV where the measured activation energy is under 0.09, so a high one doesn't show that the real capture is slow."], "members": [{"member": "(+2/+1)", "note": "Its own record has further notes. HSE06's, DD-r²SCAN's and HISS's rest on an extended curve.", "HSE06": 0.08, "DD-r²SCAN": 0.05, "HISS": 0.03}, {"member": "(+1/0)", "note": "Its own record has further notes. HSE06's, DD-r²SCAN's and r²SCAN's rest on an extended curve.", "HSE06": 0.04, "DD-r²SCAN": 0.01, "HISS": 0.0}, {"member": "(-1/-2)", "note": "-1 is never the stable charge. HSE06's, DD-r²SCAN's and r²SCAN's rest on an extended curve.", "HSE06": 0.02, "DD-r²SCAN": 0.0, "HISS": 0.0}]}]}